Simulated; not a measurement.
{"formula": "RbHIF7", "space_group": "P-1", "property": "refractive index and optical absorption", "method": {"name": "r²SCAN by independent particles, moved to HSE06's gap, without excitons, local fields, phonons or spin–orbit coupling", "program": "dft", "known_error": "In our tests on 54 crystals with direct gaps over 1.2 eV, it missed the refractive index measured below the gap by 3% on average, while Abbe numbers were about a quarter too high, and absorption near the edge was often only half the measured."}, "notes": ["If p, d or f levels of I form a band edge, spin–orbit coupling mixes them, which can brighten a weak or forbidden transition, though not one that parity forbids, and can shrink the spread between polarisations.", "The onsets rest on HSE06's gap, which is too narrow in such halides, and leave out excitons, which lower a real edge and so take back part of that error. In our tests on five, that gap lay from 1.5 eV under the measured edge of absorption to 0.3 above it.", "Coordinates of k are in the reciprocal axes of the conventional cell.", "The remaining notes are on the crystal's structure and ground state.", "The gap of a halide in r²SCAN is typically 25 to 35% too narrow, by our tests.", "With spin–orbit coupling a gap in r²SCAN is usually too narrow, so it needn't be nearer the real one than the gap without."], "caution": "Some of these results are doubtful; see the notes after them.", "values": {"refractive_index_at_long_wavelengths": 1.55, "electronic_permittivity": 2.41, "refractive_index_at_589_nm": 1.57, "refractive_index_at_589_nm_by_polarisation": {"at 57° from c": 1.53, "at 35° from a": 1.57, "at 20° from b": 1.61}, "birefringence_at_long_wavelengths": 0.08, "birefringence_at_589_nm": 0.084, "abbe_number": 44, "onset_of_direct_absorption_at_1_per_μm_eV": 6.5, "onset_above_band_gap_eV": 0.03, "onset_of_direct_absorption_at_10_per_μm_eV": 6.53, "direct_absorption_at_589_nm_per_μm": 0, "efficiency_of_an_ideal_solar_cell_0.5_μm_thick_by_direct_absorption_percent": 0.0}, "structure": {"cell": {"a": 5.12, "b": 7.986, "c": 8.152, "alpha": 110.05, "beta": 105.22, "gamma": 92.75}, "sites": [["Rb", "2i", 0.1573, 0.3304, 0.2337], ["H", "2i", 0.1906, 0.7081, 0.5563], ["I", "2i", 0.3086, 0.1502, 0.7447], ["F", "2i", 0.0498, 0.8382, 0.5275], ["F", "2i", 0.117, 0.3406, 0.8565], ["F", "2i", 0.2131, 0.0325, 0.8995], ["F", "2i", 0.2797, 0.611, 0.5902], ["F", "2i", 0.4001, 0.9936, 0.2865], ["F", "2i", 0.4239, 0.7247, 0.0319], ["F", "2i", 0.4972, 0.3181, 0.6775]], "relaxed_in": "r²SCAN", "starting_structure": "a guess, made by putting other elements into another crystal's structure, and relaxing or resizing it with learned potentials"}, "ground_state": {"method": "r²SCAN", "program": "dft", "energy_above_hull_meV_per_atom": 0, "magnetic_order": "none"}, "notes_on_the_results": {"notes": ["Every transition is moved up by 1.05 eV, which makes the least direct gap 6.50 eV, as in HSE06. The band gap in HSE06 is 6.47 eV, and without phonons nothing is absorbed between the two.", "The transition across r²SCAN's least direct gap, at the zone-boundary point k = (0.5, 0, −0.5), is forbidden or nearly so: its Kane energy 2|p|²/m is under 0.01 eV. The first transition at that point whose mean Kane energy is 1 eV or more lies 0.09 eV higher. But absorption is strong just above that gap, so the transition across the least direct gap doesn't describe the edge.", "Some polarisation reaches 1 per μm at 6.50 eV, and at 6.62 eV all of them do, a spread of 0.12 eV. The first polarisation lies at 46° from c and the last at 20° from b, 87° apart.", "Up to 14 eV, the mean ε₂, smoothed by 0.1 eV, has 6 peaks, of which the lowest in energy and the most prominent are 3.5 at 6.9 eV, 2.0 at 8.7 eV, 3.1 at 10.4 eV and 1.9 at 13.0 eV.", "Spin–orbit coupling, which is left out, narrows the least direct gap by 0.37 eV, and may move the onsets by as much."]}, "run_times": {"this_property": ["HSE06 single point with band energies (20 atoms, 24 k-points, bands at 4 k-points): 27 s on 16 vCPUs (Intel Xeon).", "r²SCAN single point with independent-particle optics (20 atoms, 60 k-points, 30-point k-mesh for the optics, 139 bands, k·p interpolation between the k-points): 10 s on 16 vCPUs (AMD EPYC).", "r²SCAN single point with independent-particle optics (20 atoms, 60 k-points, 1 k-point for the optics, 40 empty bands): 14 s on 16 vCPUs (Intel Xeon).", "Together these used 14 vCPU-minutes."]}}